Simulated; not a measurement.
{"formula": "Sm2Ti2O5S2", "space_group": "I4/mmm", "property": "relaxed structure and ground state", "method": {"name": "PBE0", "program": "our DFT code", "in_general": "The crystal is relaxed with density functional theory in our DFT code, a plane-wave PAW code, using PBE0, a hybrid functional with a quarter of exact exchange, with spin. DFT starts from a learned potential's guess (PET-MAD or PET-OMat) where that lies near the starting structure, and from the starting structure too where the guess goes far. A few collinear magnetic orders are tried wherever a moment survives, and the relaxation keeps the starting symmetry unless such an order lowers it. All this is at 0 K, for perfectly ordered crystals, without zero-point energy, spin–orbit coupling, a Hubbard U or long-range dispersion forces. Here r²SCAN relaxes each crystal first and searches its magnetic orders. PBE0 then relaxes it again on a coarser k-mesh, and its energy is corrected to the usual mesh by the change that r²SCAN shows between the two. In HSE06, where we tested it, that leaves an error of about 2 meV per atom in an insulator, and up to 20 in a metal. Where both functionals give a crystal no moments and a gap of over 0.15 eV, and r²SCAN shows that the coarser mesh displaces its structure, that is corrected in the same way.", "caveats": ["Sm's empty 4f level may really lie below the conduction band, and narrow the gap.", "Here k is in the reciprocal axes of the conventional cell. PBE0 is meant for wide gaps. In our tests, those that it put under 5 eV were 0.5 eV too wide on average, though ZnO's and AgCl's were a little too narrow.", "Holding 4f in the core can leave false steps in formation energy against La and Lu, which keep it in the valence. We haven't measured them in PBE0. A frozen 4f shell overstates the lanthanides' contraction. In our r²SCAN tests against measured cells, insulators' volumes were typically 2% too large with Pr or Nd and 1 to 2% too small with Dy to Tm, against 0.5% too large with Y, La or Lu.", "Our PAW files hold the 4f electrons of Sm in the core, as those of a trivalent ion, so its 4f moments and levels are left out unless a method treats that shell by name."]}, "notes": ["Sm is calculated as trivalent, with its 4f electrons held in the core, so their moment and levels are left out. Its PAW file is pslibrary's, regenerated by Quantum ESPRESSO 7.5's atomic code with an added f projector that was set by agreement with VASP."], "values": {"volume_Å3_per_atom": 15.17, "density_g_per_cm3": 5.38, "band_gap_eV": 2.71, "least_direct_gap_eV": 2.71, "magnetic_order_without_4f_moments": "none"}, "structure": {"cell": {"a": 3.802, "c": 23.075}, "sites": [["Sm", "4e", 0, 0, 0.3346], ["Ti", "4e", 0, 0, 0.0774], ["O", "2a", 0, 0, 0], ["O", "8g", 0, 0.5, 0.0969], ["S", "4e", 0, 0, 0.2038]], "relaxed_in": "PBE0", "starting_structure": "a measured one from the Crystallography Open Database", "before_relaxation": {"space_group": "I4/mmm", "cell": {"a": 3.819, "c": 22.964}, "sites": [["Sm", "4e", 0, 0, 0.3338], ["Ti", "4e", 0, 0, 0.0781], ["O", "2a", 0, 0, 0], ["O", "8g", 0, 0.5, 0.0975], ["S", "4e", 0, 0, 0.2037]]}}, "measured": ["Measured at an unlisted temperature: a = 3.819 Å and c = 22.964 Å (C. R. Acad. Sci. Paris, T. 1, Serie II 2, 93, 1999; COD 1009075). The relaxed volume is 0.4% smaller. In the measured cell, the relaxed fractional coordinates put every atom within 0.02 Å of its measured place."], "notes_on_the_results": {"notes": ["Relaxed Sm₂Ti₂O₅S₂: space group I4/mmm, 11 atoms in the primitive cell, 15.17 Å³ per atom, 5.38 g/cm³", "Neighbours: Sm has 4 O at 2.47 Å and 5 S (4 at 2.83 and 1 at 3.02 Å). Ti has 5 O (1 at 1.79 and 4 at 1.95 Å) and 1 S at 2.92 Å [TiO₅S octahedron, uneven bonds, angles 77 to 103°]. O1 has 2 Ti at 1.79 Å (180° apart). O2 has 2 Ti at 1.95 Å (153° apart) and 2 Sm at 2.47 Å. S has 5 Sm (4 at 2.83 and 1 at 3.02 Å) and 1 Ti at 2.92 Å. The shortest Sm–Ti distance is 3.37 Å, Ti–Ti 3.57 Å and Sm–Sm 3.80 Å.", "Formation energy: −3.102 eV per atom, from rhombohedral Sm (space group R-3m), ω-Ti (space group P6/mmm; PBE0 puts this form 12 meV per atom lower than hcp Ti), O₂ molecules and orthorhombic S₈ (space group Fddd).", "Holding 4f in the core can leave false steps in formation energy against La and Lu, which keep it in the valence. We haven't measured them in PBE0. A frozen 4f shell overstates the lanthanides' contraction. In our r²SCAN tests against measured cells, insulators' volumes were typically 2% too large with Pr or Nd and 1 to 2% too small with Dy to Tm, against 0.5% too large with Y, La or Lu. Sm's empty 4f level may really lie below the conduction band, and narrow the gap.", "Magnetism: no moments. Sm's 4f moment is left out, since its 4f electrons are held in the core.", "r²SCAN had relaxed the crystal to 15.31 Å³ per atom.", "Band gap (PBE0): 2.71 eV, direct, at Γ. The valence bands are as high at the zone-boundary point k = (0, 0, 1), to within 0.01 eV. On this structure r²SCAN's gap is 1.18 eV, and direct. Here k is in the reciprocal axes of the conventional cell. PBE0 is meant for wide gaps. In our tests, those that it put under 5 eV were 0.5 eV too wide on average, though ZnO's and AgCl's were a little too narrow."]}, "run_times": {"this_calculation": ["Our DFT code, r²SCAN single point, 4 runs (11 atoms): from 5 s (49 k-points) to 19 s (392 k-points) on 4 vCPUs (Intel Xeon), summing to 54 s.", "Our DFT code, r²SCAN relaxation (11 atoms, 49 k-points, 6 steps): 27 s on 4 vCPUs (Intel Xeon).", "Our DFT code, PBE0 relaxation (11 atoms, 49 k-points, 6 steps): 2.0 min on 16 vCPUs (AMD EPYC).", "Our DFT code, r²SCAN single point with band energies, 5 runs (11 atoms, 49 k-points): from 5 s (bands at 10 k-points) to 9 s (bands at 56 k-points) on 4 vCPUs, summing to 33 s.", "Our DFT code, PBE0 single point with band energies (11 atoms, 147 k-points, bands at 1 k-point): 67 s on 16 vCPUs (AMD EPYC).", "Together these used 58 vCPU-minutes."]}}